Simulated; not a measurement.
{"formula": "MnF2", "space_group": "P4_2/mnm", "property": "surface energy and band edges", "of": {"face": "(1 0 0)", "termination": "F, with Mn at 0.95 Å beneath it as cut"}, "method": {"name": "r²SCAN+U (U = 1.7 eV on Mn) on a slab, with HSE06 for the band edges that are marked so", "program": "dft", "known_error": "Magnets with a gap are untested, and on ten faces of other crystals ionisation energies were on average 0.8 eV too low in r²SCAN and 0.4 eV off in HSE06, and up to 1.7 and 1.1 too low. No slab in those tests had a U."}, "notes": ["The slab was started in the crystal's magnetic order, and no other was tried at the face.", "The band edges are the crystal's own, and leave out the face's states in the gap.", "The moments are sizes, for each element's outermost atoms, however deep those lie. Each is within a sphere whose radius is about 0.4 of its atom's shortest bond, so a change in that bond at the face changes the value by that alone.", "The cut breaks 12.3 Mn–F (2.11 Å) bonds per nm², for the two new faces together.", "With a U, the d or f electrons at a face may have several states, and no other was sought.", "The slab is bare and stoichiometric. A learned potential (PET-OMat) chose its cut and starting positions, from which r²SCAN+U relaxed it, with its middle held. A reconstruction may have been missed.", "The remaining notes are on the crystal's structure and ground state.", "In our tests on five chlorides and bromides, the gap in r²SCAN with a U was up to 1.5 eV too narrow. We have tested no fluoride, whose gap may be several eV too narrow.", "r²SCAN+U can choose the wrong magnetic order, or give one to a crystal that really has none."], "caution": "Some of these results are doubtful; see the notes after them.", "structure": {"cell": {"a": 4.887, "c": 3.319}, "sites": [["Mn", "2a", 0, 0, 0], ["F", "4f", 0.3051, 0.3051, 0]], "relaxed_in": "r²SCAN+U (U = 1.7 eV on Mn)", "starting_structure": "a measured one from the Crystallography Open Database", "slab": {"atoms": 30, "thickness_A": 24.4, "surface_cell": {"a": 3.32, "b": 4.89, "gamma": 90.0}}}, "values": {"surface_energy_J_per_m2": 0.64, "ionisation_energy_eV": 7.04, "electron_affinity_eV": 3.39, "ionisation_energy_hse06_eV": 7.81, "electron_affinity_hse06_eV": 3.0, "gap_at_face_eV": 3.18, "filled_surface_states_above_valence_top_eV": 0.47, "tensile_surface_stress_averaged_over_directions_N_per_m": 0.4, "outer_atoms_move_out_from_slab_middle_A": {"F": -0.01}, "moment_within_spheres_of_topmost_atoms_μB": {"Mn": 4.14}, "their_moment_within_spheres_in_the_crystal_μB": {"Mn": 4.26}}, "ground_state": {"method": "r²SCAN+U", "program": "dft", "energy_above_hull_meV_per_atom": 0, "magnetic_order": "antiferromagnetic"}, "notes_on_the_results": {"notes": ["The crystal itself has a stress across the face that comes to 0.5 N/m, so the surface stress may be off by about as much."]}, "run_times": {"this_property": ["The learned potential PET-OMat, first guess at the structure, which DFT may not use (6 atoms): 12 s on 4 vCPUs (AMD EPYC).", "The learned potential PET-OMat, screening and relaxations of candidate slabs, 3 runs (at most 96 atoms): from 27 s (1 face) to 4.5 min (13 faces) on 16 vCPUs, summing to 5.4 min.", "r²SCAN+U relaxation in a fixed cell, 6 runs (spin-polarised, cell with vacuum): from 15 s (24 atoms, 15 k-points, 4 steps) to 43 s (30 atoms, 20 k-points, 4 steps) on 16 vCPUs (AMD EPYC), summing to 2.5 min.", "r²SCAN+U single point, 6 runs (spin-polarised): from 9 s (6 atoms, 175 k-points) to 42 s (24 atoms, 21 k-points, cell with vacuum) on 4 vCPUs (AMD EPYC), summing to 2.0 min.", "r²SCAN+U single point, 6 runs (spin-polarised, cell with vacuum): from 12 s (24 atoms, 20 k-points) to 33 s (36 atoms, 20 k-points) on 16 vCPUs (AMD EPYC), summing to 2.0 min.", "r²SCAN+U single point with band energies, 3 runs (spin-polarised, cell with vacuum): from 48 s (36 atoms, 21 k-points, bands at 28 k-points) to 74 s (30 atoms, 35 k-points, bands at 37 k-points) on 16 vCPUs (AMD EPYC), summing to 3.2 min.", "r²SCAN+U single point with band energies, 2 runs (6 atoms, bands at 1 k-point, spin-polarised): 6 s (108 k-points) and 7 s (64 k-points) on 4 vCPUs (AMD EPYC).", "HSE06 single point with band energies (6 atoms, 64 k-points, bands at 2 k-points, spin-polarised): 15 s on 16 vCPUs (AMD EPYC).", "HSE06 single point, 3 runs (spin-polarised, cell with vacuum): from 3.6 min (18 atoms, 12 k-points) to 6.4 min (24 atoms, 9 k-points) on 16 vCPUs (AMD EPYC), summing to 16 min.", "Together these used 7.9 vCPU-hours.", "These runs were for 3 cuts of its faces together."]}}